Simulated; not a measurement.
{"formula": "Sr2Al6O11", "space_group": "Pnnm", "property": "point defect", "of": {"defect": "Cl on O's site", "site": ["O", "4g", 0.062, 0.2966, 0]}, "method": {"name": "DD-RSH-CAM supercell at one k-point, with the atoms relaxed from where r²SCAN left them after a search in PBEsol, and corrected for its size, with r²SCAN's changes of energy in a larger supercell of 304 atoms", "program": "VASP 6.6.1, with our DFT code for the band gap and the permittivities, and pydefect 0.10.1 for the correction", "known_error": "Seventeen donors' levels were 0.19 eV from measured ones on average, but the six deeper than 0.1 eV were 0.4 off and the worst 1.7; those tests had no larger supercell and no relaxation in the hybrid."}, "notes": ["In our tests on nine oxides of Zn, Cd or main-group metals, DD-RSH-CAM's gap was always wider than the measured one, by 0.7 eV on average. So this gap may be too wide, and levels may lie nearer one edge or both than is given.", "The remaining notes are on the crystal's structure and ground state.", "The gap in r²SCAN is typically 20 to 30% too narrow, by our tests."], "values": {"host_band_gap_eV": 8.13, "stable_charges": [1, -1], "further_charges_may_be_stable": true, "transition_levels": [{"charges": "+1/-1", "above_valence_band_eV": 6.43, "below_conduction_band_eV": 1.7}]}, "structure": {"cell": {"a": 4.883, "b": 21.936, "c": 8.404}, "sites": [["Sr", "4g", 0.0392, 0.1545, 0], ["Sr", "4g", 0.3818, 0.6386, 0], ["Al", "2a", 0, 0, 0], ["Al", "2c", 0, 0.5, 0], ["Al", "4e", 0, 0, 0.3331], ["Al", "8h", 0.0085, 0.4256, 0.321], ["Al", "8h", 0.1191, 0.286, 0.2054], ["O", "4g", 0.062, 0.2966, 0], ["O", "4g", 0.3294, 0.4551, 0], ["O", "4g", 0.3267, 0.0558, 0], ["O", "8h", 0.0033, 0.6537, 0.3187], ["O", "8h", 0.0246, 0.7843, 0.2629], ["O", "8h", 0.1504, 0.9513, 0.163], ["O", "8h", 0.1773, 0.5482, 0.1583]], "relaxed_in": "r²SCAN", "starting_structure": "a measured one from the Crystallography Open Database"}, "ground_state": {"method": "r²SCAN", "program": "our DFT code", "energy_above_hull_meV_per_atom": 0, "magnetic_order": "none"}, "notes_on_the_results": {"notes": ["Charges from +1 to −1 were calculated, in a supercell of 152 atoms whose images lie 9.7 Å apart. There, at one mean-value k-point, away from Γ, VASP relaxed 39 defect structures with PBEsol, and then, with r²SCAN, the best at each charge that the defect held. A relaxation stops, often at its first step in the second functional, once it is predicted to gain under 4 meV more in the first or 8 meV in the second, and that gain is counted. One that runs out of steps may have up to 50 meV left. The size correction (after Kumagai and Oba) uses a static permittivity of 9.9 to 11.2 by axis. Each of three sites of O had its own search through the charges. The numbers here are for the site O1, on which the defect costs least in r²SCAN, to within 0.05 eV, at a charge of −1. Of the seven sites that O has, only three were calculated.", "VASP then relaxed the perfect cell and three of the defect's structures in DD-RSH-CAM, on the same lattice. The perfect cell's atoms moved by up to 0.06 Å, which gained 0.30 eV, and the defect's structures were given the same moves beforehand. The valence-band top is the perfect cell's highest level, moved by r²SCAN's step from its k-point to the true top. The gap of 8.13 eV is DD-RSH-CAM's by our DFT code on r²SCAN's structure, plus the 0.03 eV by which relaxing widened it at the cell's k-point. DD-RSH-CAM's share of exact exchange falls from 100% at short range to 35% at long range, which is the inverse of the crystal's electronic permittivity, and is half way between at 0.3 Å.", "With r²SCAN, VASP also relaxed the states that are stable or nearly so in a larger supercell, of 304 atoms whose images lie 12.9 Å apart, and corrected them likewise. That changed their energies by −0.01 eV at +1, −0.08 eV at 0 and −0.01 eV at −1. DD-RSH-CAM wasn't run in that cell, and its energies at those charges are given the same changes.", "As the Fermi level rises through the gap, the defect's charge goes from +1 to −1. (+1/−1) lies 6.43 eV above the valence-band top and 1.70 eV below the conduction-band bottom. It takes more than one electron at once, but there the charge 0 lies 0.03 eV higher, so near that a negative U isn't shown.", "Counting from the valence-band top, the study from r²SCAN's energies, in HSE06's gap of 5.9 eV, has (+1/−1) at 4.91 eV. That puts (+1/−1) 1.02 eV below HSE06's conduction-band bottom.", "At a charge of +1, it has 2 Al at 2.28 Å and 2 Sr at 2.84 to 3.08 Å, where O had 2 Al at 1.76 Å and 2 Sr at 2.59 to 3.05 Å, and lies 0.4 Å off the site. At a charge of −1, it has 4 Al at 2.63 to 3.10 Å, 7 O at 2.77 to 2.95 Å and 3 Sr at 2.91 to 3.04 Å, where O had 2 Al at 1.76 Å, 1 Sr at 2.59 Å and 2 O at 2.86 Å (of which 2 Al are now 3.29 Å away), and lies 2.8 Å off the site.", "The defect's own relaxation in DD-RSH-CAM gained 0.05 eV at +1, 0.08 eV at 0 and 0.10 eV at −1.", "The following capture's numbers are only for information, and aren't settled, since one of its two states isn't counted as stable. At a charge of −1 the defect can capture a hole from the valence-band top, which frees 6.40 eV. The atoms then rearrange, by 21.1 amu^½ Å in mass-weighted distance, and give 3.10 eV to phonons, so the emission peaks at 3.31 eV. Of that relaxation, 0.29 eV is the correction for the cell's size, mostly for the ions' polarisation beyond it. The motion and its forces are only those within the cell. An atom moves by 1.5 Å or more, so that distance is too long if a like site lies nearer. By the forces that set off that motion, the phonons' mean energy is 47 meV, and so the Huang–Rhys factor is 66. That makes the band 0.90 eV wide at half its height in the cold, and 1.06 eV at 300 K. The two states' parabolas cross 0.88 eV up, which is the classical barrier to capture without light. Any error in DD-RSH-CAM's gap passes into these energies. This capture is at the level (0/−1), 6.40 eV above the valence-band top and 1.73 eV below the conduction-band bottom. That isn't among the levels above, since the state at a charge of 0 misses being stable by 0.03 eV where it comes nearest. In that state, with one unpaired electron and 46% of the atoms' spin on one Al and one O, it has 2 Al at 2.19 to 2.82 Å and 2 Sr at 2.87 to 3.06 Å, where O had 2 Al at 1.76 Å and 2 Sr at 2.59 to 3.05 Å, and lies 0.3 Å off the site, and one Al atom has moved 1.0 Å away from the defect's site.", "The levels on the other sites are only for information, and are from r²SCAN's energies in the first supercell, counted from HSE06's valence-band top. On O6 it costs 0.11 eV more in mid-gap, and has (+1/−1) at 5.50 eV. On O7 it costs 0.49 eV more in mid-gap, and has (+1/−1) unsettled at 5.23 eV. So a lower state on another site may have been missed.", "At a charge of −1 it has moved so far that it is really an interstitial beside a vacancy. Only the nearest neighbours are listed, so longer bonds may be left out. An element's sites are numbered in the order in which the structure lists them."]}, "run_times": {"this_property": ["Our DFT code, r²SCAN DFPT permittivity and Born charges with their ground state (76 atoms, 12 k-points, further k-points of its own for the field's response): 82 s on 16 vCPUs (AMD EPYC).", "Our DFT code, RPA@r²SCAN dielectric matrix at one q-point with its ground state (76 atoms, 2 k-points, 3,755 empty bands, 100 eV screening cutoff): 14 min on 16 vCPUs (Intel Xeon).", "Our DFT code, DD-RSH-CAM single point (76 atoms, 8 k-points): 4.0 min on 32 vCPUs (AMD EPYC).", "Our DFT code, DD-RSH-CAM's screened stand-in single point with band energies (76 atoms, 8 k-points, bands at 4 k-points): 5.6 min on 32 vCPUs (AMD EPYC).", "Our DFT code, r²SCAN single point (76 atoms, 12 k-points): 35 s on 4 vCPUs (Intel Xeon 6975P-C).", "Our DFT code, HSE06 single point with band energies (76 atoms, 8 k-points, bands at 4 k-points): 5.3 min on 32 vCPUs (AMD EPYC).", "Our DFT code, r²SCAN single point with band energies (76 atoms, 24 k-points, bands at 4 k-points): 20 s on 16 vCPUs (AMD EPYC).", "Our DFT code, r²SCAN DFPT Γ-point phonons, permittivity and Born charges with their ground state (76 atoms, 12 k-points, further k-points of its own for the field's response): 8.7 min on 16 vCPUs (AMD EPYC).", "pydefect, finite-size charge corrections, 50 runs: 2 to 6 s each on 4 vCPUs, summing to 2.2 min.", "Its runs, timed or not, include those on the perfect crystal, and the semilocal search for the defect's structures."]}}